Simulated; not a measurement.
{"formula": "AgMgVO4", "space_group": "Pnma", "property": "point defect", "of": {"defect": "Li on Mg's site"}, "method": {"name": "r²SCAN supercell at one k-point, searched from several starting structures in PBEsol, corrected for its size, and set against HSE06's band edges", "program": "VASP 6.6.1, with our DFT code for the band edges and the permittivity, and pydefect 0.10.1 for the correction", "known_error": "Twenty-four acceptors' levels were 0.26 eV from measured ones on average, and mostly too deep, and localised holes were up to 0.8 eV too deep; formation energies were 0.5 eV off for Schottky and Frenkel pairs, nearly all in halides, and a like calculation of neutral oxygen vacancies was 0.8 eV off."}, "notes": ["Charges from +1 to −1 were calculated, in a supercell of 112 atoms whose images lie 11.6 Å apart. There, at one mean-value k-point, away from Γ, VASP relaxed ten defect structures with PBEsol, and then, with r²SCAN, the best at each charge that the defect held. A relaxation stops, often at its first step in the second functional, once it is predicted to gain under 4 meV more in the first or 8 meV in the second, and that gain is counted. One that runs out of steps may have up to 50 meV left. The size correction (after Kumagai and Oba) uses a static permittivity of 13 to 30 by axis.", "Only the nearest neighbours are listed, so longer bonds may be left out. In such a compound of V, HSE06's gap may be too wide as well as too narrow, and the levels' depths err with it. The edges' error also passes into the formation energies of charged states, and of those with a shallow or localised carrier.", "The remaining notes are on the crystal's structure and ground state.", "r²SCAN puts Cu's and Ag's filled d levels too high, so such a compound's gap is typically 0.8 to 1.5 eV too narrow, and can close."], "caution": "Some of these results are doubtful; see the notes after them.", "structure": {"cell": {"a": 9.408, "b": 6.705, "c": 5.315}, "sites": [["Ag", "4c", 0.1507, 0.25, 0.4973], ["Mg", "4a", 0, 0, 0], ["V", "4c", 0.3218, 0.25, 0.023], ["O", "4c", 0.1348, 0.25, 0.0584], ["O", "4c", 0.3841, 0.25, 0.7141], ["O", "8d", 0.1144, 0.5516, 0.6833]], "relaxed_in": "r²SCAN", "starting_structure": "a calculated one from the Materials Project"}, "values": {"host_band_gap_eV": 3.82, "stable_charges": [0, -1], "further_charges_may_be_stable": true, "transition_levels": [{"charges": "0/-1", "above_valence_band_eV": 0.76, "below_conduction_band_eV": 3.05, "kind": "hole localised at the defect"}], "formation_energy_with_fermi_level_at_valence_band_top_eV": {"0": 1.06, "-1": 1.83}, "formation_energy_with_fermi_level_in_mid_gap_eV": -0.08, "growth_for_these_energies": {"chemical_potentials_from_elements_at_0_K_eV": {"Li": -3.48, "Mg": -5.56}, "in_equilibrium_with": ["the phases into which the crystal would decompose, in its place", "elemental Ag", "solid Ag₃VO₄ from the Materials Project", "solid Mg₃V₂O₈ from the Materials Project", "solid Mg₂V₂O₇ from the Materials Project", "solid LiMgVO₄ from the Materials Project"]}, "unpaired_electrons": {"0": 1, "-1": 0}, "capture_of_a_carrier": {"charge_before": 0, "captures": "electron", "zero_phonon_line_eV": 3.05, "relaxation_energy_eV": 0.7, "mean_phonon_energy_meV": 63, "huang_rhys_factor": 11.1, "classical_barrier_to_nonradiative_capture_eV": 1.97, "emission_peak_if_radiative_eV": 2.35, "emission_width_at_300_K_eV": 0.54}}, "ground_state": {"method": "r²SCAN", "program": "our DFT code", "energy_above_hull_meV_per_atom": 11, "magnetic_order": "none"}, "notes_on_the_results": {"notes": ["Aligned by the mean electrostatic potential, HSE06's valence-band top lies 0.80 eV below r²SCAN's, and its conduction-band bottom 0.44 eV above r²SCAN's, whose gap is 2.58 eV with the supercell's settings. Unless it is said below, a deep level stays put while those edges move, so its depth changes by that edge's shift.", "At the level (0/−1) the hole is localised on a single Ag (one with 4 O neighbours). Its energy is taken from the orbital that it empties, in the distorted cell with that orbital filled, since r²SCAN would spread it out, and moves with the valence-band top from r²SCAN to HSE06. It isn't known whether the defect can turn positive, since no starting structure put a second hole into the first one's distortion.", "At a charge of −1, it has 4 O at 2.03 to 2.22 Å, where Mg had 6 O at 2.03 to 2.30 Å (of which 2 O are now 2.51 Å away). At a charge of 0 the defect has the localised hole. 57% of its orbital is on one Ag, with 7% on one O nearby. The Ag's 4 bonds to O, of 2.24 to 2.50 Å, change by between −0.15 and +0.16 Å. The Ag moves 0.29 Å relative to those neighbours.", "By these energies the crystal can't form from O₂ at 1000 K and 1 bar (−1.10 eV for O), so, of the growths that its competing phases allow, the one that needs the least of that gas is taken, whether or not it is the best. These energies put the crystal 11 meV per atom above its competing phases of other formulas, which is within the functional's error, so it is taken as level with them, which narrows the chemical potentials' range or fixes them.", "At a charge of 0 the defect can capture an electron from the conduction-band bottom, which frees 3.05 eV. The atoms then move, by 3.4 amu^½ Å in mass-weighted distance, and give 0.70 eV to phonons, so the emission peaks at 2.35 eV. Of that relaxation, 0.27 eV is the correction for the cell's size, mostly for the ions' polarisation beyond it. The motion and its forces are only those within the cell. By the forces that set off that motion, the phonons' mean energy is 63 meV, and so the Huang–Rhys factor is 11. That makes the band 0.49 eV wide at half its height in the cold, and 0.54 eV at 300 K. The two states' parabolas cross 2.0 eV up, which is the classical barrier to capture without light. Any error in HSE06's gap passes into these energies. Stiff modes rule the phonons' mean energy, so the Huang–Rhys factor is a lower bound. The electron is taken from its band's edge, though by this method it first traps itself in this crystal, by 0.63 eV, which would lower the zero-phonon line by as much. In our tests in GaN, this method's emission peaks were 0.15 to 0.9 eV too low.", "By this method a hole also traps itself in the perfect crystal, by 0.46 eV, so no more than the rest of its depth binds it to the defect.", "With the Fermi level at the valence-band top, the formation energy is 2.23 eV at a charge of +1. By these runs that charge is never stable, and in a larger cell the defect may not keep it.", "With the Fermi level less than 1.99 eV below the conduction-band bottom its energy is below zero, so it would form until it had pushed the Fermi level back."]}, "run_times": {"this_property": ["Our DFT code, r²SCAN single point (28 atoms, 36 k-points): 16 s on 4 vCPUs (AMD EPYC).", "Our DFT code, HSE06 single point with band energies (28 atoms, 32 k-points, bands at 3 k-points): 2.3 min on 16 vCPUs (AMD EPYC).", "Our DFT code, r²SCAN single point with band energies (28 atoms, 64 k-points, bands at 4 k-points): 22 s on 4 vCPUs (AMD EPYC).", "Our DFT code, r²SCAN DFPT Γ-point phonons, permittivity and Born charges with their ground state (28 atoms, 48 k-points, further k-points of its own for the field's response): 2.2 min on 16 vCPUs (AMD EPYC).", "pydefect, finite-size charge corrections, 17 runs: 2 to 7 s each on 4 vCPUs (AMD EPYC), summing to 61 s.", "Its runs, timed or not, include those on the perfect crystal, and any on an element, but not those behind its hull of competing phases."]}}